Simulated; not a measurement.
{"formula": "Ba2ZnMoN4", "space_group": "Pmmn", "property": "refractive index and optical absorption", "method": {"name": "r²SCAN by independent particles, moved to HSE06's gap, without excitons, local fields, phonons or spin–orbit coupling", "program": "dft", "known_error": "In our tests on 54 crystals with direct gaps over 1.2 eV, it missed the refractive index measured below the gap by 3% on average, while Abbe numbers were about a quarter too high, and absorption near the edge was often only half the measured."}, "notes": ["The onsets share the error of HSE06's gap. In our tests on 150 semiconductors to which it gave 1 to 4 eV, HSE06 missed the measured gap by 0.3 eV on average, and was up to about 1 eV too narrow in ionic ones.", "Coordinates of k are in the reciprocal axes of the conventional cell.", "The remaining notes are on the crystal's structure and ground state.", "The gap in r²SCAN is typically 20 to 30% too narrow, by our tests."], "structure": {"origin_choice": 2, "cell": {"a": 6, "b": 7.089, "c": 6.535}, "sites": [["Ba", "4e", 0.25, 0.5018, 0.2431], ["Zn", "2a", 0.25, 0.25, 0.6925], ["Mo", "2b", 0.25, 0.75, 0.6832], ["N", "4e", 0.25, 0.5206, 0.8311], ["N", "4f", 0.5054, 0.25, 0.4866]], "relaxed_in": "r²SCAN", "starting_structure": "a calculated one from the Alexandria database"}, "values": {"refractive_index_at_long_wavelengths": 2.48, "electronic_permittivity": 6.13, "refractive_index_at_589_nm": 2.69, "refractive_index_at_589_nm_by_polarisation": {"along a": 2.61, "along b": 2.89, "along c": 2.54}, "birefringence_at_long_wavelengths": 0.129, "birefringence_at_589_nm": 0.351, "abbe_number": null, "onset_of_direct_absorption_at_1_per_μm_eV": 2.16, "onset_above_band_gap_eV": 0.05, "onset_of_direct_absorption_at_10_per_μm_eV": 3.76, "direct_absorption_at_589_nm_per_μm": 0, "efficiency_of_an_ideal_solar_cell_0.5_μm_thick_by_direct_absorption_percent": 16.8}, "ground_state": {"method": "r²SCAN", "program": "dft", "energy_above_hull_meV_per_atom": 23, "magnetic_order": "none"}, "notes_on_the_results": {"notes": ["Every transition is moved up by 0.66 eV, which makes the least direct gap 2.11 eV, as in HSE06. That is also its band gap, to within 0.02 eV.", "The transition across r²SCAN's least direct gap, at the zone-boundary point k = (0, 0, 0.5), is weak: its Kane energy 2|p|²/m is 0.34 eV, as a mean over polarisations (0.00 along a, 1.0 along b and 0.00 along c). The first transition at that point whose mean Kane energy is 1 eV or more lies 2.22 eV higher.", "Some polarisation reaches 1 per μm at 2.11 eV, and at 3.15 eV all of them do, a spread of 1.03 eV. By axis, it is first reached at 2.86 eV along a, 2.11 eV along b and 3.15 eV along c.", "Up to 9 eV, the mean ε₂, smoothed, has peaks of 8.4 at 5.2 eV and 7.9 at 6.1 eV.", "The mean index rises by 0.0941 from 656 to 486 nm, for an Abbe number of 17.9, which doesn't count, since the crystal absorbs at or near those wavelengths.", "Sunlight (AM1.5G) offers 12.4 mA/cm² above the band gap of 2.10 eV, of which a film 500 nm thick on a mirror, with no reflection at its front, absorbs 10.2. With only the radiative loss of a perfect absorber with that gap, a film's efficiency would be 16.8%."]}, "run_times": {"this_property": ["HSE06 single point with band energies (16 atoms, 54 k-points, bands at 6 k-points): 37 s on 16 vCPUs (AMD EPYC).", "r²SCAN single point with independent-particle optics, 2 runs (16 atoms, 72 k-points): 22 s (1 k-point for the optics, 52 empty bands) and 8.7 min (86 empty bands) on 4 vCPUs (AMD EPYC).", "Together these used 46 vCPU-minutes."]}}